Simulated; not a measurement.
{"formula": "CdZn3Se4", "space_group": "P-43m", "property": "barrier to an atom's migration", "of": {"atom": "Se", "mechanism": "interstitial", "path": "the easiest"}, "method": {"name": "r²SCAN in a supercell, on paths from nudged elastic bands in the learned potential PET-MAD", "program": "The DFT code, with UPET 0.3.1 and ASE 3.30 for the paths", "known_error": "For insulators' own interstitials we have compared only four barriers with measurements, and plain r²SCAN was 0.2 to 0.4 eV too low for F in three fluorites, and 0.06 for Ag in AgBr."}, "notes": ["The barrier is the least energy, above the lowest form of one isolated interstitial, at which the hops that were found join into an endless path. The energy to make the interstitial, its binding to other defects, and zero-point motion are left out.", "The supercell has 64 atoms and repeats every 11.6 Å, with the crystal's lattice held. The supercell is neutral, but its interstitial may pass charge to the crystal's bands, and a real one may be charged.", "The potential's own figures, the hops' lengths, the neighbours at the saddle and the size corrections come from structures that the learned potential PET-MAD relaxed and DFT didn't. The potential was trained on r²SCAN.", "Each energy has its own size correction, for the strain between the defect and its periodic copies, which the potential finds in a cell of 256 atoms.", "For such a defect a potential can be much farther from DFT than for a simple ion in a salt.", "The search follows a limited number of forms and hops, and can miss a lower path.", "Fixed settings of the search for hops, unless a run says otherwise: BFGS relaxes the defect's forms to 0.015 eV/Å or for 150 steps, whichever comes first. Each hop is first relaxed halfway along, in up to 5 of the roomiest ways past the atoms in between. Only hops that may bear on a barrier, and a few more, get a band, by one of those ways. Another way gets one only if its middle lies below that band's top, so a lower way can be missed. A band starts with 5 to 9 images between its ends, and has springs of 1 eV/Å² and the improved tangent. FIRE moves it to 0.3 eV/Å or for 25 steps, and then, with its top image climbing and looser limits for the others, to 0.04 eV/Å or for 80 steps. A band that passes a resting place is split there. A top image that hasn't settled is then moved on its own, by BFGS. A hop is given up if its ends relax to other places, if over 0.12 eV/Å is left on its top image, or if an atom jumps over 2.2 Å between images. In a larger cell BFGS relaxes each form and saddle to 0.01 eV/Å or for 110 steps, with a saddle kept from moving along its band. Any band still running 120 minutes into the search is stopped, and so is any relaxation at 180 minutes.", "Fixed settings of DFT's correction of a hop: it takes up to 10 quasi-Newton steps, which start from the potential's force constants and move no atom over 0.2 Å. They end once the next is predicted to change the energy by under 0.02 eV, or 0.06 after the last that is allowed, and that change is added. A saddle whose first forces reach 0.15 eV/Å (rms) is also tested by a step off it, if any step is left.", "The remaining notes are on the crystal's structure and ground state.", "The gap in r²SCAN is typically 20 to 30% too narrow, by our tests."], "caution": "Some of these results are doubtful; see the notes after them.", "structure": {"cell": {"a": 5.783}, "sites": [["Cd", "1a", 0, 0, 0], ["Zn", "3c", 0, 0.5, 0.5], ["Se", "4e", 0.2615, 0.2615, 0.2615]], "relaxed_in": "r²SCAN", "starting_structure": "a calculated one from the Materials Project"}, "values": {"barrier_eV": 0.12, "path_crosses_the_crystal": "along ⟨110⟩, or along a like direction in a separate row", "hops_calculated_in_DFT": [{"between": "form A and form A", "atoms_move_by_Å": [1.66, 1.26, 1.26], "saddle_above_the_lowest_form_eV": 0.12}], "neighbours_of_the_atom_that_moves_farthest": {"at_the_limiting_saddle": "1 Zn at 2.28 Å and 2 Cd at 3.18 Å", "nearest_other_atom_there": "Se at 2.62 Å", "nearest_Zn_there_had_they_not_moved": "1.67 Å"}, "size_correction_in_the_barrier_eV": -0.02, "by_the_learned_potential_alone": {"barrier_eV": 0.24, "energies_along_the_limiting_hop_without_size_correction_eV": [0.0, 0.1, 0.21, 0.26, 0.21, 0.1, 0.0], "limiting_hop_bows_by_Å": 0.1}}, "ground_state": {"method": "r²SCAN", "program": "dft", "energy_above_hull_meV_per_atom": 14, "magnetic_order": "none"}, "notes_on_the_results": {"notes": ["As the potential relaxes it, without DFT, the interstitial can rest in several forms. Form A is a pair of Se atoms 2.41 Å apart, in place of one on a site of Se. Form B, which is 0.31 eV higher, is a pair of Se atoms 2.49 Å apart, in place of one on a site of Se. Form C, which is 0.33 eV higher, is at (0.27, 0.50, 0.50), with 1 Zn at 2.28 Å and 2 Se at 2.54 to 2.60 Å. Form D, which is 0.38 eV higher, is a pair of Se atoms 2.33 Å apart, in place of one on a site of Se.", "For the interstitial and the saddle, DFT's energy is that of a structure which the potential relaxed and DFT didn't, since DFT's forces on it were already small.", "The interstitial and the saddle were both started with a spin, and ended with none.", "On the potential's interstitial and saddle, r²SCAN found forces of 0.05 eV/Å (rms), for which the change from relaxing, under 0.02 eV, was only estimated.", "Of 40 candidate hops, the potential has a finished band for 9. With no correction for the cell's size, it has the limiting hop's top at 0.26 eV. The lowest hops that this calculation left to the potential are one from form A to form A, of 1.81 Å along ⟨110⟩, with its top at 0.34 eV; one from form B to form C, of 0.86 Å, at 0.37 eV; one from form A to form D, of 1.36 Å, at 0.43 eV. Those with no finished band include one from form D to form D, of 1.45 Å along ⟨110⟩, whose roughly relaxed middle lies at 0.55 eV.", "Joining hops into one network in all three directions takes 0.30 eV, by a calculation that rests partly on structures which only the potential relaxed.", "In the supercell the potential has 0.26 eV for the saddle that limits its own easiest path, and on the same structures, with no atom moved, a second potential, PET-OMat, has 0.16 eV.", "The remaining notes are on the crystal's structure and ground state.", "Learned potentials relaxed some other structures of this formula and put them higher, and DFT didn't calculate them, so one may still be lower."]}, "run_times": {"this_property": ["The learned potential PET-MAD, relaxations and nudged elastic bands for an interstitial's hops, then single points of the smaller cell in PET-OMat (65 atoms, at least 9 paths, minima and saddles relaxed again with 257 atoms): 8.3 min on 16 vCPUs (AMD EPYC).", "The learned potential PET-MAD, finite-difference Hessian to precondition DFT's steps, 2 runs (65 atoms): 35 to 55 s each on 4 vCPUs.", "r²SCAN single point, 2 runs (65 atoms, 1 k-point, spin-polarised): 21 to 32 s each on 16 vCPUs (AMD EPYC).", "Together these used 2.5 vCPU-hours."]}}